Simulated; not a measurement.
{"formula": "TiAs2", "space_group": "I4/mcm", "property": "electric field gradients and quadrupole couplings", "method": {"name": "r²SCAN", "program": "dft", "known_error": "In our tests on 74 crystals, 83 quadrupole couplings of various elements lay typically 10% from the measured ones, and within 25% four times in five, though small ones can be far off."}, "notes": ["The gradients are for atoms at rest. Vzz is the tensor's principal value of largest size. A coupling is the size of eQVzz/h, for the isotope's tabulated quadrupole moment Q (Stone, IAEA, INDC(NDS)-0833, 2021)."], "caution": "Some of these results are doubtful; see the notes after them.", "structure": {"cell": {"a": 5.779, "c": 6.25}, "sites": [["Ti", "4a", 0, 0, 0.25], ["As", "8h", 0.1473, 0.6473, 0]], "relaxed_in": "r²SCAN", "starting_structure": "a calculated one from the Alexandria database"}, "values": {"sites": {"Ti": {"Vzz_1e21_V_per_m2": 0.22, "asymmetry": 0.0, "isotope": "49Ti", "quadrupole_coupling_size_MHz": 1.33, "highest_NQR_line_MHz": 0.286}, "As": {"Vzz_1e21_V_per_m2": 13.2, "asymmetry": 0.38, "Vzz_axis": "at right angles to c (towards a neighbouring As)", "isotope": "75As", "quadrupole_coupling_size_MHz": 99.2, "highest_NQR_line_MHz": 50.8}}}, "ground_state": {"method": "r²SCAN", "program": "dft", "energy_above_hull_meV_per_atom": 51, "magnetic_order": "none"}, "notes_on_the_results": {"notes": ["By Löwdin's projections, As's p orbital along the axis of Vzz holds 1.02 electrons, and the two across it 1.29 each on average. These counts move charge from anions to cations, so they compare only between sites with like neighbours, and to about 0.03 electron. In our tests such counts followed large changes of a gradient, but not always those of about 10%.", "At Ti, a coarser mesh of k-points may change the gradient by up to a quarter, or by 0.04 × 10²¹ V/m² where it is small.", "The remaining notes are on the crystal's structure and ground state.", "Another structure of this formula, one from the Materials Project in space group Pnnm, lies 39 meV per atom below the crystal."]}, "run_times": {"this_property": ["r²SCAN single point with electric field gradients (6 atoms, 16×16×16 k-mesh): 9 s on 16 vCPUs (Intel Xeon).", "r²SCAN single point with electric field gradients (6 atoms, 2,000 k-points): 22 s on 4 vCPUs (Intel Xeon).", "r²SCAN single point (6 atoms, 864 k-points): 29 s on 4 vCPUs (Intel Xeon).", "Together these used 5.8 vCPU-minutes."]}}